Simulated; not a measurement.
{"formula": "Hf10RuSb5", "space_group": "I422", "property": "orbital make-up of the electronic states", "method": {"name": "r²SCAN, with Löwdin's projections of the states", "program": "our DFT code", "known_error": "In our tests on 61 crystals, our DFT code and VASP agreed within 0.05 eV on a centre and 1 point on a share nine times in ten, but another choice of orbitals often changes a share by 10 to 60% of itself, and typically moves a centre by 0.1 eV, or by 0.3 for an early metal's d and 0.7 for a metal's p."}, "notes": ["Our DFT code projects the states on free atoms' orbitals, made orthogonal by Löwdin's method, and our own script averages over energy, so counts and shares are approximate.", "A shell's centre is the mean energy of the middle 80% of its filled states, over all its element's atoms, and its marks are the means around their 10% and 90% points. Its count includes its share of the bonds, so a formally empty shell has one too.", "Energies are from the Fermi level, and states are counted down to −12 eV, or −17 for Hf 5d, Sb 5s and Sb 5p. A shell may have gaps between its marks, so its centre is a mean and needn't be a level. Weight in a distant band can pull a mark far out, and the centre too.", "Densities of states are of both spins, and are converged to about 5%, except beside narrow peaks and in dips. Those at the Fermi level are averaged over about 0.1 eV, so beside a steep edge they take in its tail.", "The rest of the states lies in shells that aren't named, such as most elements' outer s, or in no orbital, as between the atoms. Most metals' empty p shells aren't projected on, so their neighbours' counts and shares take in part of that weight.", "These states are calculated without spin–orbit coupling, which would split Hf 5d and Sb 5p."], "values": {"filled_shells": {"Hf 5d": {"electrons_per_atom": 3.2, "centre_eV": -2.07, "lower_mark_eV": -6.2, "upper_mark_eV": -0.4}, "Ru 4d": {"electrons_per_atom": 7.3, "centre_eV": -2.59, "lower_mark_eV": -4.2, "upper_mark_eV": -1.0}, "Sb 5s": {"electrons_per_atom": 1.4, "centre_eV": -10.68, "lower_mark_eV": -11.5, "upper_mark_eV": -8.0}, "Sb 5p": {"electrons_per_atom": 3.5, "centre_eV": -4.13, "lower_mark_eV": -6.0, "upper_mark_eV": -2.1}}, "states_at_the_fermi_level_per_eV_per_atom": 0.49, "mean_states_per_eV_per_atom_in_ranges_from_the_fermi_level": {"−1.5 to 0 eV": 0.85, "−0.3 to 0 eV": 0.62, "0 to 0.3 eV": 0.61, "0 to 1.5 eV": 0.63}, "shares_at_the_fermi_level_percent": {"Hf 5d": 78, "Ru 4d": 9, "Sb 5p": 4, "Sb 5s": 1, "the rest": 9}, "states_at_the_fermi_level_per_eV_per_atom_of_its_element": {"Hf 5d": 0.61, "Ru 4d": 0.69, "Sb 5s": 0.009, "Sb 5p": 0.056}}, "structure": {"cell": {"a": 10.97, "c": 5.589}, "sites": [["Hf", "4c", 0, 0.5, 0], ["Hf", "16k", 0.075, 0.2166, 0.2438], ["Ru", "2a", 0, 0, 0], ["Sb", "2b", 0, 0, 0.5], ["Sb", "8j", 0.1641, 0.6641, 0.25]], "relaxed_in": "r²SCAN", "starting_structure": "a calculated one, made by putting other elements into a structure from the Materials Project or the Crystallography Open Database and relaxing it with the learned potential PET-OMat"}, "ground_state": {"method": "r²SCAN", "program": "our DFT code", "energy_above_hull_meV_per_atom": 23, "magnetic_order": "none"}, "notes_on_the_results": {"notes": ["Within 1.5 eV of the Fermi level the density of states, per eV and atom and averaged over about 0.1 eV, is highest (1.19) at −0.90 eV. It stays above half of that from −1.23 to −0.18 eV. Within 1.5 eV of the Fermi level it is lowest (0.43) at +0.40 eV."]}, "run_times": {"this_property": ["Our DFT code, r²SCAN single point with density of states (16 atoms, 7×7×7 k-mesh, 13×13×13 k-mesh for the density of states): 5.0 min on 16 vCPUs (Intel Xeon)."]}}